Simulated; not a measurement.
{"material": "amorphous Be₀.₈Ta₀.₂O₁.₁₁N₀.₁₂ on Ge", "family": "amorphous insulators on silicon, germanium and other cubic channels", "design": {"channel": "Ge", "host": "Be", "guest": "Ta", "share": 0.2, "nitrogen": 0.1}, "what": "one cell of amorphous Be₀.₈Ta₀.₂O₁.₁₁N₀.₁₂", "formula": "Be48Ta12N8O66", "method": "Quenched from the melt with the learned potential PET-MAD, which also gave the vibrations, and relaxed with its cell in r²SCAN (our DFT code). The gap with vibrations is from one snapshot, so its difference from the gap at rest is noisy. A gap is at Γ. It passes over one filled level for every 20 anions, and up to as many empty ones that are spread over fewer than ten atoms. The optical permittivity is from r²SCAN in VASP.", "check_against_measurements": {"summary": "This method failed its check, against internal photoemission from one group on 12 channels and photoemission from seven groups on silicon. Between channels, a change in the insulator's conduction edge over the channel's valence edge was 0.68 eV off (root mean square), where 0.5 was allowed and predicting no change gives 0.70. A change of insulator was 0.69 eV off for electrons, against 0.64, and 0.87 for holes, against 0.92. Without silica, both were about twice as far off as predicting no change. Against internal photoemission, the conduction edges of insulators other than silica lay 0.5 eV too low on silicon, on average, and 0.5 eV too high on germanium. Barriers for holes were 0.7 eV too high on average, and Al₂O₃'s and HfO₂'s on silicon 0.9 to 2.3 eV too high. Nine of the alloy channels weren't compared, SiGe among them. The channel's gap, which the barrier for electrons subtracts, is unchecked, as are the density, the permittivity and the bonds.", "properties": {}}, "caveats": ["By our own rule, a cell is partly crystallised if its cations' strongest Bragg peak is over half a perfect crystal's. Glassy ones have 0.15 to 0.4 of it, and some lie between.", "The hybrid's gaps of these glasses can miss those of real films by about 2 eV either way. Silica's is 9.9 eV against a measured 8.9 (Afanas'ev and Stesmans, 2000)."], "quench_ps": 14.4, "partly_crystallised": false, "density_g_cm3": 4.525, "optical_permittivity_zz": 3.267, "gap_ev": {"r2scan": 4.102, "hse06": 5.149, "dielectric_dependent_pbe0": 6.444, "dielectric_dependent_pbe0_with_vibrations": 6.309}, "cations": {"Be": {"anions_around": 3.479, "median_bond_angstrom": 1.608}, "Ta": {"anions_around": 5.333, "median_bond_angstrom": 1.963}}, "largest_force_left_ev_angstrom": 0.041, "structure_from_learned_potential": {"lattice_angstrom": [[11.153, 0.0, 0.0], [0.0, 11.153, 0.0], [0.0, 0.0, 11.153]], "sites_fractional": [["Be", 0.7178, 0.8479, 0.2461], ["O", 0.8426, 0.7862, 0.2917], ["O", 0.5277, 0.5259, 0.5928], ["Be", 0.2018, 0.8503, 0.3383], ["O", 0.8988, 0.7919, 0.027], ["N", 0.7668, 0.2894, 0.9349], ["O", 0.2661, 0.6249, 0.6824], ["O", 0.545, 0.7086, 0.3215], ["Be", 0.4941, 0.4461, 0.8444], ["Be", 0.772, 0.9642, 0.7453], ["O", 0.2425, 0.0131, 0.8507], ["O", 0.9765, 0.9652, 0.2387], ["O", 0.9861, 0.2038, 0.8018], ["O", 0.8251, 0.5353, 0.0153], ["Be", 0.9725, 0.8373, 0.2921], ["O", 0.0833, 0.7777, 0.3516], ["O", 0.7371, 0.8176, 0.4949], ["Be", 0.37, 0.1487, 0.5449], ["Ta", 0.9845, 0.3445, 0.654], ["O", 0.6973, 0.7234, 0.9087], ["O", 0.3049, 0.4677, 0.0662], ["O", 0.5118, 0.164, 0.5641], ["Be", 0.9688, 0.539, 0.8513], ["Be", 0.1171, 0.6909, 0.191], ["Be", 0.655, 0.9276, 0.4555], ["Be", 0.7262, 0.7646, 0.617], ["Be", 0.7579, 0.8276, 0.001], ["Be", 0.6149, 0.5786, 0.7018], ["O", 0.6062, 0.1517, 0.045], ["Ta", 0.9926, 0.2994, 0.1813], ["Be", 0.1986, 0.5216, 0.6114], ["O", 0.9184, 0.6617, 0.4825], ["Be", 0.8275, 0.5646, 0.5425], ["O", 0.4067, 0.5612, 0.8783], ["Ta", 0.9071, 0.0136, 0.0856], ["O", 0.6964, 0.0667, 0.5137], ["Be", 0.9063, 0.3062, 0.8895], ["O", 0.2987, 0.7884, 0.9131], ["O", 0.3309, 0.1802, 0.3975], ["Be", 0.0843, 0.0413, 0.307], ["Ta", 0.3694, 0.7004, 0.7812], ["O", 0.1358, 0.9417, 0.6587], ["Be", 0.4289, 0.5292, 0.018], ["Be", 0.0279, 0.9192, 0.7389], ["Be", 0.1681, 0.0007, 0.5422], ["Ta", 0.4162, 0.2866, 0.2901], ["Ta", 0.6921, 0.4291, 0.9706], ["O", 0.4447, 0.3689, 0.7422], ["O", 0.9912, 0.6304, 0.1892], ["O", 0.13, 0.8045, 0.1036], ["O", 0.1377, 0.4153, 0.6924], ["Be", 0.4846, 0.2434, 0.0127], ["Be", 0.5577, 0.0364, 0.2831], ["N", 0.4384, 0.1601, 0.8764], ["O", 0.3034, 0.2032, 0.6584], ["N", 0.6643, 0.0624, 0.7597], ["N", 0.5376, 0.4185, 0.3338], ["Ta", 0.5404, 0.5652, 0.4237], ["O", 0.8845, 0.1974, 0.6055], ["O", 0.4327, 0.9745, 0.2835], ["O", 0.3072, 0.4169, 0.5541], ["Be", 0.7265, 0.2265, 0.0696], ["Be", 0.0518, 0.6521, 0.443], ["O", 0.7285, 0.2682, 0.4277], ["O", 0.3239, 0.9495, 0.0631], ["N", 0.6878, 0.776, 0.1252], ["N", 0.0078, 0.3015, 0.0081], ["Be", 0.606, 0.1719, 0.4511], ["O", 0.7748, 0.9722, 0.9859], ["Be", 0.599, 0.6653, 0.1893], ["Be", 0.4089, 0.239, 0.7468], ["Be", 0.2444, 0.4847, 0.2004], ["O", 0.6322, 0.4946, 0.8201], ["Be", 0.6136, 0.0933, 0.6297], ["Ta", 0.1643, 0.9095, 0.9808], ["N", 0.5311, 0.8802, 0.9245], ["O", 0.2899, 0.4037, 0.3108], ["Be", 0.2544, 0.9436, 0.7311], ["O", 0.5196, 0.6271, 0.0741], ["O", 0.9158, 0.6633, 0.825], ["O", 0.8916, 0.3919, 0.2739], ["O", 0.9076, 0.9848, 0.7299], ["O", 0.0933, 0.5278, 0.9178], ["O", 0.5522, 0.1693, 0.3213], ["O", 0.9202, 0.4189, 0.8017], ["O", 0.3616, 0.8639, 0.6911], ["Be", 0.0888, 0.1854, 0.4339], ["O", 0.0681, 0.1892, 0.2875], ["Be", 0.398, 0.873, 0.9719], ["Be", 0.424, 0.4351, 0.6264], ["Be", 0.266, 0.4831, 0.4338], ["Be", 0.9202, 0.1189, 0.7148], ["O", 0.5364, 0.7041, 0.7362], ["Be", 0.5932, 0.7348, 0.0121], ["O", 0.0807, 0.049, 0.4498], ["O", 0.9001, 0.4469, 0.5647], ["O", 0.1038, 0.2729, 0.534], ["Be", 0.7844, 0.6922, 0.7909], ["Be", 0.4045, 0.9071, 0.5661], ["O", 0.4015, 0.2426, 0.1345], ["Be", 0.6115, 0.7984, 0.8181], ["O", 0.3226, 0.7961, 0.3618], ["N", 0.0499, 0.048, 0.0026], ["O", 0.1207, 0.4128, 0.1637], ["Be", 0.4605, 0.837, 0.3646], ["O", 0.2055, 0.2433, 0.9142], ["O", 0.7181, 0.5281, 0.441], ["O", 0.372, 0.581, 0.4157], ["Be", 0.2952, 0.1383, 0.8795], ["Be", 0.8317, 0.7499, 0.4267], ["O", 0.6634, 0.9531, 0.3097], ["O", 0.7307, 0.8336, 0.735], ["Be", 0.2225, 0.3131, 0.6114], ["O", 0.7135, 0.5676, 0.2235], ["O", 0.2287, 0.62, 0.2303], ["Be", 0.0676, 0.1855, 0.9222], ["O", 0.3107, 0.0032, 0.514], ["O", 0.7445, 0.6298, 0.6564], ["Ta", 0.1636, 0.3993, 0.989], ["Be", 0.3266, 0.9634, 0.196], ["Ta", 0.7183, 0.3992, 0.3137], ["Be", 0.306, 0.6656, 0.3312], ["Ta", 0.8368, 0.6529, 0.1375], ["O", 0.515, 0.8874, 0.4876], ["Ta", 0.5746, 0.053, 0.9034], ["O", 0.1478, 0.5595, 0.4799], ["Be", 0.7902, 0.1728, 0.5114], ["O", 0.0609, 0.8435, 0.8555], ["O", 0.6926, 0.3471, 0.1485], ["O", 0.516, 0.3876, 0.9815], ["O", 0.2157, 0.9829, 0.2831], ["Be", 0.9646, 0.759, 0.9069], ["O", 0.8535, 0.1662, 0.1364], ["Be", 0.3257, 0.0387, 0.3742]]}, "structure_after_r2scan": {"lattice_angstrom": [[11.154, 0.075, -0.08], [0.075, 11.079, 0.008], [-0.08, 0.008, 11.203]], "sites_fractional": [["Be", 0.7167, 0.8474, 0.2487], ["O", 0.8418, 0.7863, 0.295], ["O", 0.5288, 0.5218, 0.5916], ["Be", 0.1996, 0.8515, 0.3405], ["O", 0.8967, 0.7973, 0.0274], ["N", 0.7691, 0.2886, 0.9362], ["O", 0.2688, 0.6231, 0.6803], ["O", 0.5436, 0.7105, 0.3207], ["Be", 0.493, 0.4466, 0.8471], ["Be", 0.7699, 0.9628, 0.7464], ["O", 0.2432, 0.0135, 0.8524], ["O", 0.976, 0.9628, 0.2355], ["O", 0.9867, 0.2028, 0.8028], ["O", 0.8252, 0.5341, 0.018], ["Be", 0.9713, 0.8371, 0.2961], ["O", 0.0818, 0.782, 0.3616], ["O", 0.7366, 0.8158, 0.4975], ["Be", 0.3724, 0.1528, 0.543], ["Ta", 0.9869, 0.3414, 0.6554], ["O", 0.6965, 0.7226, 0.9109], ["O", 0.3055, 0.4698, 0.0679], ["O", 0.5137, 0.1688, 0.5598], ["Be", 0.9706, 0.5394, 0.8493], ["Be", 0.1183, 0.6862, 0.1802], ["Be", 0.6533, 0.9265, 0.4574], ["Be", 0.7252, 0.7624, 0.6187], ["Be", 0.7544, 0.8303, 0.0011], ["Be", 0.615, 0.5751, 0.7003], ["O", 0.6075, 0.1518, 0.0473], ["Ta", 0.9921, 0.3009, 0.1796], ["Be", 0.1999, 0.5202, 0.6099], ["O", 0.9191, 0.66, 0.485], ["Be", 0.8291, 0.5631, 0.5433], ["O", 0.4078, 0.5639, 0.8797], ["Ta", 0.9067, 0.0086, 0.0816], ["O", 0.6972, 0.0663, 0.5149], ["Be", 0.9076, 0.307, 0.8897], ["O", 0.3003, 0.7891, 0.9109], ["O", 0.3325, 0.1815, 0.3963], ["Be", 0.082, 0.0406, 0.304], ["Ta", 0.3701, 0.7017, 0.7785], ["O", 0.1335, 0.9478, 0.66], ["Be", 0.4258, 0.5355, 0.0192], ["Be", 0.0276, 0.9193, 0.7392], ["Be", 0.1655, 0.0017, 0.5413], ["Ta", 0.4172, 0.2865, 0.2881], ["Ta", 0.6917, 0.4283, 0.9707], ["O", 0.4425, 0.37, 0.7448], ["O", 0.9917, 0.633, 0.1871], ["O", 0.1303, 0.8017, 0.0996], ["O", 0.1399, 0.4136, 0.6913], ["Be", 0.4866, 0.2425, 0.0144], ["Be", 0.5562, 0.0365, 0.2823], ["N", 0.4399, 0.1601, 0.8791], ["O", 0.3065, 0.2014, 0.6582], ["N", 0.6613, 0.0624, 0.7587], ["N", 0.5381, 0.4191, 0.3327], ["Ta", 0.5412, 0.5658, 0.4242], ["O", 0.8869, 0.1945, 0.6054], ["O", 0.4313, 0.9761, 0.284], ["O", 0.3083, 0.4148, 0.5534], ["Be", 0.7285, 0.2242, 0.0713], ["Be", 0.0529, 0.6548, 0.4449], ["O", 0.7343, 0.2661, 0.4247], ["O", 0.3248, 0.9481, 0.0636], ["N", 0.6875, 0.7788, 0.1258], ["N", 0.0095, 0.302, 0.0074], ["Be", 0.6077, 0.1725, 0.4501], ["O", 0.7685, 0.975, 0.9818], ["Be", 0.5974, 0.6684, 0.1898], ["Be", 0.4081, 0.2391, 0.7507], ["Be", 0.2456, 0.4837, 0.2008], ["O", 0.6314, 0.4935, 0.8198], ["Be", 0.6138, 0.0963, 0.6285], ["Ta", 0.1655, 0.9088, 0.9799], ["N", 0.5311, 0.8798, 0.9225], ["O", 0.2917, 0.405, 0.3119], ["Be", 0.2534, 0.9481, 0.7313], ["O", 0.5168, 0.6323, 0.0752], ["O", 0.9147, 0.6645, 0.8275], ["O", 0.8922, 0.3969, 0.2709], ["O", 0.9052, 0.9833, 0.7318], ["O", 0.0947, 0.529, 0.9174], ["O", 0.5543, 0.1697, 0.321], ["O", 0.9216, 0.4195, 0.8014], ["O", 0.3599, 0.8667, 0.6904], ["Be", 0.0849, 0.1845, 0.4327], ["O", 0.0659, 0.189, 0.2862], ["Be", 0.3978, 0.875, 0.9694], ["Be", 0.425, 0.4333, 0.6264], ["Be", 0.2673, 0.4837, 0.434], ["Be", 0.9193, 0.1179, 0.7168], ["O", 0.5363, 0.7026, 0.7348], ["Be", 0.5915, 0.7377, 0.012], ["O", 0.0777, 0.0473, 0.4463], ["O", 0.9012, 0.4441, 0.5655], ["O", 0.105, 0.2698, 0.5338], ["Be", 0.7826, 0.6915, 0.7937], ["Be", 0.4023, 0.9077, 0.5653], ["O", 0.4009, 0.2416, 0.1334], ["Be", 0.6101, 0.7972, 0.8179], ["O", 0.3223, 0.797, 0.3604], ["N", 0.0487, 0.0476, 0.0024], ["O", 0.1231, 0.4096, 0.1637], ["Be", 0.4599, 0.8374, 0.3649], ["O", 0.2066, 0.2426, 0.9146], ["O", 0.7196, 0.5276, 0.4392], ["O", 0.3728, 0.5821, 0.4171], ["Be", 0.2972, 0.1374, 0.8832], ["Be", 0.8317, 0.7491, 0.4289], ["O", 0.6608, 0.9517, 0.3128], ["O", 0.7288, 0.8316, 0.7362], ["Be", 0.2236, 0.3116, 0.6101], ["O", 0.7116, 0.5689, 0.2222], ["O", 0.2287, 0.6199, 0.2296], ["Be", 0.0683, 0.1849, 0.924], ["O", 0.3073, 0.003, 0.5118], ["O", 0.7439, 0.6266, 0.657], ["Ta", 0.1648, 0.3985, 0.9893], ["Be", 0.3255, 0.9633, 0.1961], ["Ta", 0.7201, 0.3984, 0.3129], ["Be", 0.3067, 0.6662, 0.33], ["Ta", 0.8345, 0.6534, 0.1381], ["O", 0.5135, 0.8869, 0.4893], ["Ta", 0.5785, 0.0523, 0.9042], ["O", 0.1491, 0.5596, 0.4798], ["Be", 0.793, 0.1695, 0.5107], ["O", 0.0615, 0.8418, 0.8546], ["O", 0.6934, 0.3459, 0.1487], ["O", 0.517, 0.3865, 0.9817], ["O", 0.2138, 0.9833, 0.2803], ["Be", 0.964, 0.7609, 0.9087], ["O", 0.8565, 0.1638, 0.1336], ["Be", 0.3238, 0.04, 0.3738]]}, "run_times": ["r²SCAN and HSE06 on the channel's crystal in our DFT code (8 atoms): 44 s on 16 vCPUs (Intel Xeon).", "melt, quench and vibrations of the glass with PET-MAD, 6 runs (134 atoms): 3,016 to 3,770 s each on 4 vCPUs (AMD EPYC).", "r²SCAN relaxation of the glass in our DFT code, 6 runs (134 atoms): 160 to 392 s each on 16 vCPUs (AMD EPYC, Intel Xeon).", "levels of the glass in our DFT code, once with HSE06 and twice with dielectric-dependent PBE0, 6 runs (134 atoms): 211 to 524 s each on 16 vCPUs (AMD EPYC, Intel Xeon).", "melt and quench of the insulator on the channel with PET-MAD, 10 runs (271 atoms): 754 to 2,541 s each on 16 vCPUs (AMD EPYC, Intel Xeon).", "r²SCAN relaxation of the stack in our DFT code, 10 runs (271 atoms): 244 to 403 s each on 16 vCPUs (AMD EPYC, Intel Xeon)."]}